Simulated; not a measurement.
{"series": "Be in silicides, on a metal's site", "what_changes": "the host", "about": "These values are gathered from the members' own records, and the series may have further members that aren't given here. A pair of members is compared in the methods that have both. The methods disagree on it if two put it in opposite orders, each by more than any stated margin, and it's otherwise too close to tell if one is within that margin. Signs are counted likewise. A percentage is null where the mean size is within the margin. Agreement between methods doesn't show that they're right.", "quantities": [{"quantity": "the solution energy from the guest's element, with the replaced atom going to its own pure element, in eV", "methods_and_checks": [{"for": ["C49 TiSi₂ (Ti site)", "TiSi (Ti site)", "TiSi₂ (Ti site)", "Ti₅Si₃ (Ti site)", "CoSi₂ (Co site)", "NiSi (Ni site)", "NiSi₂ (Ni site)", "Ni₂Si (Ni site)", "Ni₃Si (Ni site)", "ZrSi₂ (Zr site)", "NbSi₂ (Nb site)", "MoSi₂ (Mo site)", "Mo₃Si (Mo site)", "CsCl-type RuSi (Ru site)", "RhSi (Rh site)", "Pd₂Si (Pd site)", "TaSi₂ (Ta site)", "WSi₂ (W site)", "IrSi (Ir site)"], "about": "Calculated in the DFT code at 0 K, at r²SCAN's structures, which began from a learned potential's search. The other methods are single points. These solution energies haven't been checked against measurements."}, {"for": ["VSi₂ (V site)", "CoSi (Co site)"], "about": "The other methods are single points. These solution energies haven't been checked against measurements."}], "members": [{"member": "C49 TiSi₂ (Ti site)", "r²SCAN": 4.04, "PBEsol": 3.87, "RPBE": 3.59, "optB86b-vdW": 3.75}, {"member": "TiSi (Ti site)", "r²SCAN": 3.45, "PBEsol": 3.37, "RPBE": 3.15, "optB86b-vdW": 3.25}, {"member": "TiSi₂ (Ti site)", "r²SCAN": 4.01, "PBEsol": 3.82, "RPBE": 3.66, "optB86b-vdW": 3.77}, {"member": "Ti₅Si₃ (Ti site)", "r²SCAN": 1.87, "PBEsol": 1.75, "RPBE": 1.71, "optB86b-vdW": 1.74}, {"member": "VSi₂ (V site)"}, {"member": "CoSi (Co site)"}, {"member": "CoSi₂ (Co site)", "r²SCAN": 1.23, "PBEsol": 1.51, "RPBE": 1.31, "optB86b-vdW": 1.41}, {"member": "NiSi (Ni site)", "r²SCAN": 2.0, "PBEsol": 1.95, "RPBE": 1.84, "optB86b-vdW": 1.9}, {"member": "NiSi₂ (Ni site)", "r²SCAN": 2.31, "PBEsol": 2.17, "RPBE": 1.94, "optB86b-vdW": 1.99}, {"member": "Ni₂Si (Ni site)", "r²SCAN": 0.76, "PBEsol": 0.78, "RPBE": 0.81, "optB86b-vdW": 0.84}, {"member": "Ni₃Si (Ni site)", "r²SCAN": -0.28, "PBEsol": -0.23, "RPBE": -0.25, "optB86b-vdW": -0.24}, {"member": "ZrSi₂ (Zr site)", "r²SCAN": 4.33, "PBEsol": 4.33, "RPBE": 4.02, "optB86b-vdW": 4.16}, {"member": "NbSi₂ (Nb site)", "r²SCAN": 3.97, "PBEsol": 3.72, "RPBE": 3.59, "optB86b-vdW": 3.63}, {"member": "MoSi₂ (Mo site)", "note": "Its own record lists a doubt.", "r²SCAN": 4.19, "PBEsol": 3.87, "RPBE": 3.74, "optB86b-vdW": 3.79}, {"member": "Mo₃Si (Mo site)", "r²SCAN": 1.51, "PBEsol": 1.47, "RPBE": 1.35, "optB86b-vdW": 1.42}, {"member": "CsCl-type RuSi (Ru site)", "r²SCAN": 2.94, "PBEsol": 2.76, "RPBE": 2.69, "optB86b-vdW": 2.77}, {"member": "RhSi (Rh site)", "r²SCAN": 2.29, "PBEsol": 2.2, "RPBE": 2.1, "optB86b-vdW": 2.09}, {"member": "Pd₂Si (Pd site)", "r²SCAN": 1.11, "PBEsol": 1.13, "RPBE": 1.0, "optB86b-vdW": 1.11}, {"member": "TaSi₂ (Ta site)", "r²SCAN": 3.67, "PBEsol": 3.44, "RPBE": 3.28, "optB86b-vdW": 3.33}, {"member": "WSi₂ (W site)", "note": "Its own record lists a doubt.", "r²SCAN": 3.8, "PBEsol": 3.52, "RPBE": 3.34, "optB86b-vdW": 3.42}, {"member": "IrSi (Ir site)", "r²SCAN": 1.09, "PBEsol": 1.1, "RPBE": 0.93, "optB86b-vdW": 0.89}]}, {"quantity": "the migration barrier of the guest and a vacancy as a pair, along the easiest direction, in eV", "methods_and_checks": ["Calculated in the DFT code at 0 K, at r²SCAN's structures, which began from a learned potential's search. The other methods are single points. In compounds, activation energies were on average 51% off the measured ones, and 9 of 10 were too high. That misses our mark for the values."], "members": [{"member": "Ti₅Si₃ (Ti site)", "note": "A host atom's hop limits the path, and atoms can take wrong sites well under its top. Cycles with two host atoms on wrong sites weren't tried, so the barrier is an upper bound. Its own record lists a doubt.", "r²SCAN": 2.51, "PBEsol": 2.47, "RPBE": 2.34, "optB86b-vdW": 2.39}, {"member": "Ni₂Si (Ni site)", "r²SCAN": 1.24, "PBEsol": 1.32, "RPBE": 0.99, "optB86b-vdW": 1.13}, {"member": "Ni₃Si (Ni site)", "note": "A host atom's hop limits the path, and atoms can take wrong sites well under its top. Cycles with two host atoms on wrong sites weren't tried, so the barrier is an upper bound. Its own record lists a doubt.", "r²SCAN": 1.11, "PBEsol": 1.06, "RPBE": 0.89, "optB86b-vdW": 0.96}, {"member": "Mo₃Si (Mo site)", "note": "A host atom's hop limits the path, and atoms can take wrong sites well under its top. Cycles with two host atoms on wrong sites weren't tried, so the barrier is an upper bound. Its own record lists a doubt.", "r²SCAN": 1.52, "PBEsol": 1.48, "RPBE": 1.32, "optB86b-vdW": 1.35}, {"member": "CsCl-type RuSi (Ru site)", "note": "A host atom's hop limits the path, and atoms can take wrong sites well under its top. Cycles with two host atoms on wrong sites weren't tried, so the barrier is an upper bound. Its own record lists a doubt.", "r²SCAN": 3.38, "PBEsol": 3.35, "RPBE": 2.96, "optB86b-vdW": 3.05}, {"member": "Pd₂Si (Pd site)", "note": "Its own record lists a doubt.", "r²SCAN": 0.91, "PBEsol": 1.01, "RPBE": 0.79, "optB86b-vdW": 0.95}], "agreement": {"margin": 0.05, "all methods": {"on_each_member's_sign": {"agree": 6, "disagree": 0}, "on_each_pair's_order": {"agree": 14, "disagree": 0, "too_close_to_tell": 1}}, "PBEsol against r²SCAN": {"on_each_member's_sign": {"agree": 6, "disagree": 0}, "on_each_pair's_order": {"agree": 14, "disagree": 0, "too_close_to_tell": 1}, "mean_difference": 0.00333, "mean_absolute_difference_as_percent_of_the_mean_size": 3.2, "mean_absolute_difference_in_changes_between_members_as_percent_of_their_mean_size": 6.7}, "RPBE against r²SCAN": {"on_each_member's_sign": {"agree": 6, "disagree": 0}, "on_each_pair's_order": {"agree": 15, "disagree": 0}, "mean_difference": -0.23, "mean_absolute_difference_as_percent_of_the_mean_size": 12.9, "mean_absolute_difference_in_changes_between_members_as_percent_of_their_mean_size": 10.5}, "optB86b-vdW against r²SCAN": {"on_each_member's_sign": {"agree": 6, "disagree": 0}, "on_each_pair's_order": {"agree": 14, "disagree": 0, "too_close_to_tell": 1}, "mean_difference": -0.14, "mean_absolute_difference_as_percent_of_the_mean_size": 8.6, "mean_absolute_difference_in_changes_between_members_as_percent_of_their_mean_size": 12.2}}}, {"quantity": "the activation energy at a fixed concentration of vacancies, in eV", "methods_and_checks": ["Calculated in the DFT code at 0 K, at r²SCAN's structures, which began from a learned potential's search. The other methods are single points. In compounds, activation energies were on average 51% off the measured ones, and 9 of 10 were too high. That misses our mark for the values."], "members": [{"member": "Ti₅Si₃ (Ti site)", "note": "A host atom's hop limits the path, and atoms can take wrong sites well under its top. Cycles with two host atoms on wrong sites weren't tried, so the barrier is an upper bound. Its own record lists a doubt.", "r²SCAN": 2.43, "PBEsol": 2.39, "RPBE": 2.27, "optB86b-vdW": 2.31}, {"member": "Ni₂Si (Ni site)", "r²SCAN": 1.09, "PBEsol": 1.19, "RPBE": 0.86, "optB86b-vdW": 1.0}, {"member": "Ni₃Si (Ni site)", "note": "A host atom's hop limits the path, and atoms can take wrong sites well under its top. Cycles with two host atoms on wrong sites weren't tried, so the barrier is an upper bound. Its own record lists a doubt.", "r²SCAN": 1.08, "PBEsol": 1.04, "RPBE": 0.86, "optB86b-vdW": 0.92}, {"member": "Mo₃Si (Mo site)", "note": "A host atom's hop limits the path, and atoms can take wrong sites well under its top. Cycles with two host atoms on wrong sites weren't tried, so the barrier is an upper bound. Its own record lists a doubt.", "r²SCAN": 1.46, "PBEsol": 1.45, "RPBE": 1.27, "optB86b-vdW": 1.31}, {"member": "CsCl-type RuSi (Ru site)", "note": "A host atom's hop limits the path, and atoms can take wrong sites well under its top. Cycles with two host atoms on wrong sites weren't tried, so the barrier is an upper bound. Its own record lists a doubt.", "r²SCAN": 3.27, "PBEsol": 3.24, "RPBE": 2.87, "optB86b-vdW": 2.94}, {"member": "Pd₂Si (Pd site)", "note": "Its own record lists a doubt.", "r²SCAN": 0.87, "PBEsol": 0.92, "RPBE": 0.76, "optB86b-vdW": 0.82}], "agreement": {"margin": 0.05, "all methods": {"on_each_member's_sign": {"agree": 6, "disagree": 0}, "on_each_pair's_order": {"agree": 14, "disagree": 0, "too_close_to_tell": 1}}, "PBEsol against r²SCAN": {"on_each_member's_sign": {"agree": 6, "disagree": 0}, "on_each_pair's_order": {"agree": 14, "disagree": 0, "too_close_to_tell": 1}, "mean_difference": 0.005, "mean_absolute_difference_as_percent_of_the_mean_size": 2.6, "mean_absolute_difference_in_changes_between_members_as_percent_of_their_mean_size": 6.0}, "RPBE against r²SCAN": {"on_each_member's_sign": {"agree": 6, "disagree": 0}, "on_each_pair's_order": {"agree": 14, "disagree": 0, "too_close_to_tell": 1}, "mean_difference": -0.218, "mean_absolute_difference_as_percent_of_the_mean_size": 12.8, "mean_absolute_difference_in_changes_between_members_as_percent_of_their_mean_size": 10.3}, "optB86b-vdW against r²SCAN": {"on_each_member's_sign": {"agree": 6, "disagree": 0}, "on_each_pair's_order": {"agree": 14, "disagree": 0, "too_close_to_tell": 1}, "mean_difference": -0.15, "mean_absolute_difference_as_percent_of_the_mean_size": 8.8, "mean_absolute_difference_in_changes_between_members_as_percent_of_their_mean_size": 10.0}}}, {"quantity": "the binding energy of the lowest pair of the guest and a vacancy, positive where they attract, in eV", "methods_and_checks": ["Calculated in the DFT code at 0 K, at r²SCAN's structures, which began from a learned potential's search. The other methods are single points. In compounds, activation energies were on average 51% off the measured ones, and 9 of 10 were too high. That misses our mark for the values."], "members": [{"member": "Ti₅Si₃ (Ti site)", "note": "A host atom's hop limits the path, and atoms can take wrong sites well under its top. Cycles with two host atoms on wrong sites weren't tried, so the barrier is an upper bound. Its own record lists a doubt.", "r²SCAN": 0.08, "PBEsol": 0.08, "RPBE": 0.07, "optB86b-vdW": 0.08}, {"member": "Ni₂Si (Ni site)", "r²SCAN": 0.15, "PBEsol": 0.14, "RPBE": 0.13, "optB86b-vdW": 0.14}, {"member": "Ni₃Si (Ni site)", "note": "A host atom's hop limits the path, and atoms can take wrong sites well under its top. Cycles with two host atoms on wrong sites weren't tried, so the barrier is an upper bound. Its own record lists a doubt.", "r²SCAN": 0.03, "PBEsol": 0.03, "RPBE": 0.03, "optB86b-vdW": 0.03}, {"member": "Mo₃Si (Mo site)", "note": "A host atom's hop limits the path, and atoms can take wrong sites well under its top. Cycles with two host atoms on wrong sites weren't tried, so the barrier is an upper bound. Its own record lists a doubt.", "r²SCAN": 0.06, "PBEsol": 0.04, "RPBE": 0.05, "optB86b-vdW": 0.04}, {"member": "CsCl-type RuSi (Ru site)", "note": "A host atom's hop limits the path, and atoms can take wrong sites well under its top. Cycles with two host atoms on wrong sites weren't tried, so the barrier is an upper bound. Its own record lists a doubt.", "r²SCAN": 0.11, "PBEsol": 0.11, "RPBE": 0.1, "optB86b-vdW": 0.11}, {"member": "Pd₂Si (Pd site)", "note": "Its own record lists a doubt.", "r²SCAN": 0.04, "PBEsol": 0.09, "RPBE": 0.03, "optB86b-vdW": 0.13}], "agreement": {"margin": 0.05, "all methods": {"on_each_member's_sign": {"agree": 3, "disagree": 0, "too_close_to_tell": 3}, "on_each_pair's_order": {"agree": 4, "disagree": 0, "too_close_to_tell": 11}}, "PBEsol against r²SCAN": {"on_each_member's_sign": {"agree": 3, "disagree": 0, "too_close_to_tell": 3}, "on_each_pair's_order": {"agree": 4, "disagree": 0, "too_close_to_tell": 11}, "mean_difference": 0.00333, "mean_absolute_difference_as_percent_of_the_mean_size": 17.0, "mean_absolute_difference_in_changes_between_members_as_percent_of_their_mean_size": 45.8}, "RPBE against r²SCAN": {"on_each_member's_sign": {"agree": 3, "disagree": 0, "too_close_to_tell": 3}, "on_each_pair's_order": {"agree": 6, "disagree": 0, "too_close_to_tell": 9}, "mean_difference": -0.01, "mean_absolute_difference_as_percent_of_the_mean_size": 12.8, "mean_absolute_difference_in_changes_between_members_as_percent_of_their_mean_size": 12.0}, "optB86b-vdW against r²SCAN": {"on_each_member's_sign": {"agree": 3, "disagree": 0, "too_close_to_tell": 3}, "on_each_pair's_order": {"agree": 4, "disagree": 0, "too_close_to_tell": 11}, "mean_difference": 0.01, "mean_absolute_difference_as_percent_of_the_mean_size": 25.5, "mean_absolute_difference_in_changes_between_members_as_percent_of_their_mean_size": 69.9}}}]}